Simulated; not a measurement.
{"formula": "CsKC2", "space_group": "Pnma", "property": "elastic stiffness", "method": {"name": "r²SCAN, from the stresses under strains of about 1% with the atoms relaxed, at 0 K", "program": "dft", "known_error": "In our tests of r²SCAN on semiconductors and insulators without moments, the bulk modulus was typically 6% from the measured one (167 crystals), and the shear modulus 4%, mostly too high (57)."}, "notes": ["The constants are the independent ones, in Voigt's notation, with x along a and y in the plane of a and b.", "The first three moduli are a polycrystal's, as Hill's means of Reuss's and Voigt's bounds, and they give the sound speeds and the Debye temperature. The hydrostatic bulk modulus is a single crystal's, in the limit of zero pressure. The minimum conductivity is Cahill's estimate of what vibrations alone would carry in the same solid fully disordered, at high temperature, and isn't the crystal's.", "An elastically stable crystal can still have unstable vibrations.", "The remaining notes are on the crystal's structure and ground state.", "The gap in r²SCAN is typically 20 to 30% too narrow, by our tests."], "values": {"bulk_modulus_GPa": 19.7, "shear_modulus_GPa": 7.3, "young_modulus_GPa": 19.5, "poisson_ratio": 0.34, "elastically_stable": true, "elastic_constants_GPa": {"C11": 28.4, "C12": 13.4, "C13": 12.6, "C22": 37.1, "C23": 17.9, "C33": 27.1, "C44": 6.2, "C55": 8.1, "C66": 6.6}, "density_g_per_cm3": 2.99, "hydrostatic_bulk_modulus_GPa": 19.4, "bulk_modulus_bounds_GPa": [19.4, 20.0], "shear_modulus_bounds_GPa": [7.2, 7.4], "universal_anisotropy_index": 0.22, "bulk_over_shear_modulus": 2.7, "young_moduli_along_x_y_z_GPa": [21.5, 24.1, 16.9], "linear_compressibilities_along_x_y_z_per_TPa": [21.7, 9.07, 20.8], "longitudinal_sound_speed_km_per_s": 3.14, "transverse_sound_speed_km_per_s": 1.56, "mean_sound_speed_km_per_s": 1.75, "debye_temperature_K": 174, "minimum_lattice_thermal_conductivity_W_per_m_K": 0.38}, "structure": {"cell": {"a": 8.251, "b": 5.966, "c": 8.858}, "sites": [["Cs", "4c", 0.0155, 0.25, 0.183], ["K", "4c", 0.1392, 0.25, 0.5948], ["C", "8d", 0.2203, 0.6445, 0.4027]], "relaxed_in": "r²SCAN", "starting_structure": "a calculated one from the Materials Project"}, "ground_state": {"method": "r²SCAN", "program": "dft", "energy_above_hull_meV_per_atom": 189, "magnetic_order": "none"}, "run_times": {"this_property": ["r²SCAN relaxation in a fixed cell for the elastic constants, 7 runs (16 atoms, 54 k-points): from 5 s (1 step) to 19 s (4 steps) on 16 vCPUs, summing to 98 s."]}}